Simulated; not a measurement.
{"formula": "ScPt2Zn", "space_group": "I4/mmm", "property": "electric field gradients and quadrupole couplings", "method": {"name": "r²SCAN", "program": "dft", "known_error": "These runs use's own PAW data, which differ from the ground state's."}, "notes": ["The gradients are for atoms at rest. Vzz is the tensor's principal value of largest size. A coupling is the size of eQVzz/h, for the isotope's tabulated quadrupole moment Q (Stone, IAEA, INDC(NDS)-0833, 2021).", "Spin–orbit coupling is left out, which can move the gradients at and beside Pt. In our tests it moved some heavy elements' by next to nothing, and Bi's in Bi₂Se₃ by over half.", "We haven't compared a gradient at Pt with measurement, so the known error doesn't cover it."], "caution": "Some of these results are doubtful; see the notes after them.", "structure": {"cell": {"a": 4.102, "c": 7.431}, "sites": [["Sc", "2a", 0, 0, 0], ["Pt", "4d", 0, 0.5, 0.25], ["Zn", "2b", 0, 0, 0.5]], "relaxed_in": "r²SCAN", "starting_structure": "a calculated one from the Open Quantum Materials Database"}, "values": {"sites": {"Sc": {"Vzz_1e21_V_per_m2": -1.5, "asymmetry": 0.0, "isotope": "45Sc", "quadrupole_coupling_size_MHz": 7.96, "highest_NQR_line_MHz": 1.71}, "Pt": {"Vzz_1e21_V_per_m2": 11.7, "asymmetry": 0.0, "Vzz_axis": "along c"}, "Zn": {"Vzz_1e21_V_per_m2": -1.82, "asymmetry": 0.0, "isotope": "67Zn", "quadrupole_coupling_size_MHz": 5.37, "highest_NQR_line_MHz": 1.61}}}, "ground_state": {"method": "r²SCAN", "program": "dft", "energy_above_hull_meV_per_atom": 0, "magnetic_order": "none"}, "notes_on_the_results": {"notes": ["By Löwdin's projections in the DFT code, Pt's d orbitals hold 9.10 electrons, and dxy + dx²−y² − (dxz + dyz)/2 − dz² is −0.05, with z along the axis of Vzz. These counts move charge from anions to cations, so they compare only between sites with like neighbours, and to about 0.03 electron. A positive imbalance makes Vzz more positive, but uneven p orbitals, which aren't counted, often outweigh it.", "The gradient at Pt is what is left of large parts that cancel.", "At Sc and Zn, a coarser mesh of k-points may change the gradient by up to a quarter, or by 0.04 × 10²¹ V/m² where it is small."]}, "run_times": {"this_property": ["r²SCAN single point with electric field gradients (4 atoms, 16,000 k-points): 2.2 min on 4 vCPUs (Intel Xeon).", "r²SCAN single point with electric field gradients on a coarser k-mesh as a check (4 atoms, 6,400 k-points): 67 s on 4 vCPUs (Intel Xeon).", "r²SCAN single point (4 atoms, 3,456 k-points): 22 s on 4 vCPUs (AMD EPYC).", "Together these used 15 vCPU-minutes."]}}